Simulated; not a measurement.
{"material": "amorphous Ba₀.₆Y₀.₄O₁.₂ on SiGe₃", "family": "amorphous insulators on silicon, germanium and other cubic channels", "design": {"channel": "SiGe3", "host": "Ba", "guest": "Y", "share": 0.4, "nitrogen": 0}, "what": "band alignment of amorphous Ba₀.₆Y₀.₄O₁.₂ and SiGe₃(001), as the mean of 10 stacks", "method": "A stack is periodic, with two abrupt interfaces on SiGe₃(001), and has no native oxide, interlayer, hydrogen or fixed charge. The insulator has just enough extra anions to take the electrons of the faces' cut bonds. The channel is an unstrained, ordered cell of eight atoms, and not a random alloy. The insulator was melted and quenched between the faces by the learned potential PET-MAD, with every mass set to 25 u, under restraints that keep the channel whole, its back bonds free of anions, the anions apart and the film unpolarised. Then r²SCAN relaxed it for up to about eight steps at one k-point, with the channel's inner planes held, and lined up the two sides by the potentials at their atoms. The insulator's edges are medians over 6 cells of the glass alone, which PET-MAD quenched and r²SCAN relaxed. They are from PBE0 with 1/ε∞ of exact exchange, in one snapshot of PET-MAD's zero-point and 300 K vibrations. The channel's edges are HSE06's at r²SCAN's lattice, with the valence edge raised as spin–orbit coupling raises r²SCAN's. The code is our DFT code, but for the channel's lattice and spin–orbit shift and the glass's ε∞, which are VASP's. The optical permittivity is from r²SCAN in VASP.", "check_against_measurements": {"summary": "This method failed its check, against internal photoemission from one group on 12 channels and photoemission from seven groups on silicon. Between channels, a change in the insulator's conduction edge over the channel's valence edge was 0.68 eV off (root mean square), where 0.5 was allowed and predicting no change gives 0.70. A change of insulator was 0.69 eV off for electrons, against 0.64, and 0.87 for holes, against 0.92. Without silica, both were about twice as far off as predicting no change. Against internal photoemission, the conduction edges of insulators other than silica lay 0.5 eV too low on silicon, on average, and 0.5 eV too high on germanium. Barriers for holes were 0.7 eV too high on average, and Al₂O₃'s and HfO₂'s on silicon 0.9 to 2.3 eV too high. Nine of the alloy channels weren't compared, SiGe among them. The channel's gap, which the barrier for electrons subtracts, is unchecked, as are the density, the permittivity and the bonds.", "properties": {}}, "caveats": ["The potential feels no long-range field, and it sets where the ions near the interface end up, and so the interface's dipole. Melting eight pairs again in r²SCAN moved their mean barriers by up to 0.7 eV, and the standard errors leave that out.", "A stack has a gap if r²SCAN gives it over 0.3 eV at its one k-point. The others are averaged in, and the mean is unsound if they are the majority.", "By our own rule, a cell is partly crystallised if its cations' strongest Bragg peak is over half a perfect crystal's. Glassy ones have 0.15 to 0.4 of it, and some lie between.", "The hybrid's gaps of these glasses can miss those of real films by about 2 eV either way. Silica's is 9.9 eV against a measured 8.9 (Afanas'ev and Stesmans, 2000)."], "percent_of_stacks_with_a_gap": 70.0, "channel_gap_ev": 0.817, "values": {"electron_barrier_ev": 1.89, "hole_barrier_ev": 1.717, "insulator_gap_ev": 4.424, "density_g_cm3": 4.873, "optical_permittivity": 3.499}, "standard_errors_of_sampling": {"electron_barrier_ev": 0.188, "hole_barrier_ev": 0.128, "insulator_gap_ev": 0.122, "density_g_cm3": 0.073, "optical_permittivity": 0.042}, "standard_deviation_between_stacks_ev": 0.396, "with_the_glass_edges_from": {"r2scan": {"electron_barrier_ev": 1.389, "hole_barrier_ev": 0.528}, "hse06": {"electron_barrier_ev": 1.588, "hole_barrier_ev": 1.219}, "dielectric_dependent_pbe0_at_rest": {"electron_barrier_ev": 2.009, "hole_barrier_ev": 1.825}}, "partly_crystallised_but_counted_with_the_rest": {"stacks": "0 of 10", "cells_of_the_glass": "0 of 6"}, "definitions": "The barrier for holes is the channel's valence edge less the insulator's, and that for electrons is the insulator's conduction edge less the channel's. By our own rule, the glass's valence edge passes over one filled level for every 20 anions, which in oxides usually puts it 0.2 to 0.7 eV under the highest, and with nitrogen can put it further. Its conduction edge passes over up to as many empty levels that are spread over fewer than ten atoms.", "run_times": ["r²SCAN and HSE06 on the channel's crystal in our DFT code (8 atoms): 227 s on 16 vCPUs (AMD EPYC).", "melt, quench and vibrations of the glass with PET-MAD, 6 runs (88 atoms): 1,200 to 1,798 s each on 4 vCPUs (AMD EPYC).", "r²SCAN relaxation of the glass in our DFT code, 6 runs (88 atoms): 262 to 971 s each on 16 vCPUs (AMD EPYC, Intel Xeon).", "levels of the glass in our DFT code, once with HSE06 and twice with dielectric-dependent PBE0, 6 runs (88 atoms): 263 to 503 s each on 16 vCPUs (AMD EPYC, Intel Xeon).", "melt and quench of the insulator on the channel with PET-MAD, 10 runs (214 atoms): 664 to 1,320 s each on 16 vCPUs (AMD EPYC, Intel Xeon).", "r²SCAN relaxation of the stack in our DFT code, 10 runs (214 atoms): 333 to 560 s each on 16 vCPUs (AMD EPYC, Intel Xeon)."]}